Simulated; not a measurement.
{"formula": "CuPtGaO4", "space_group": "Imma", "property": "Seebeck coefficient against doping and temperature", "of": {"carriers": "holes"}, "method": {"name": "Boltzmann equation at a constant relaxation time, on r²SCAN's bands with spin–orbit coupling", "program": "The DFT code and BoltzTraP2 26.3.1", "known_error": "In our tests on 18 doped crystals with gaps under 1 eV in r²SCAN, it missed 76 measured coefficients by 24 μV/K in the median, and nine in ten by under 100."}, "notes": ["BoltzTraP2 interpolated the bands from 101 k-points that symmetry leaves distinct, and misses further points near the edges by about 2 meV.", "The undoped values hang on the gap, and the coefficient above all on the assumption that electrons and holes have the same relaxation time. At 300 K they hold only for a perfect crystal, since a real one's defects can outnumber so few carriers. At 300 K the coefficient can be tens of μV/K off, since the sums count no state over 18 kT from the Fermi level.", "Each mass is that of one parabolic band with as many holes and the same conductivity or Seebeck coefficient. Those are of the holes alone, and count the undoped crystal's own among them.", "The values without an axis are for grains of all orientations side by side.", "While one sign of carrier conducts, the coefficient depends on how the relaxation time changes with energy, and not on its length. The second set of values has scattering in proportion to the density of states, which in doped crystals missed measurements by more, nearly always falling short, and sometimes had the wrong sign.", "Doping only moves the Fermi level in the static crystal's bands, which is crude at 10²¹ per cm³. Phonon drag and polarons are left out, and whether the crystal can be so doped or so heated isn't calculated.", "The remaining notes are on the crystal's structure and ground state.", "r²SCAN binds monovalent Cu in oxides too weakly against divalent Cu and the metal, by about 0.1 eV for each Cu atom in our test against measurement. So it makes Cu₂O unstable against CuO and Cu, though the real one is stable.", "r²SCAN puts Cu's and Ag's filled d levels too high, so such a compound's gap is typically 0.8 to 1.5 eV too narrow, and can close."], "caution": "Some of these results are doubtful; see the notes after them.", "values": {"net_doping_per_cm3": [1e+18, 1e+19, 1e+20, 1e+21], "seebeck_coefficient_microvolt_per_K": {"300 K": [728, 531, 336, 168], "600 K": [-347, 159, 433, 250], "900 K": [-305, -291, 27, 278]}, "seebeck_coefficient_with_scattering_by_density_of_states_microvolt_per_K": {"300 K": [626, 446, 251, 80], "600 K": [-411, -468, 160, 168], "900 K": [-258, -270, -335, 44]}, "seebeck_coefficient_by_axis_microvolt_per_K": {"a": {"300 K": [724, 527, 333, 170], "600 K": [-357, 127, 431, 248], "900 K": [-308, -297, 4, 273]}, "b": {"300 K": [766, 568, 372, 194], "600 K": [-345, 191, 465, 279], "900 K": [-308, -291, 66, 307]}, "c": {"300 K": [715, 517, 322, 154], "600 K": [-338, 170, 414, 230], "900 K": [-298, -286, 21, 258]}}, "conductivity_over_relaxation_time_1e18_per_ohm_m_s": {"300 K": [0.0053, 0.053, 0.52, 4.6], "600 K": [0.09, 0.061, 0.36, 3.3], "900 K": [0.91, 0.81, 0.52, 2.5]}, "conductivity_over_relaxation_time_by_axis_1e18_per_ohm_m_s": {"a": {"300 K": [0.0057, 0.057, 0.55, 4.8], "600 K": [0.1, 0.068, 0.38, 3.5], "900 K": [1.0, 0.92, 0.57, 2.6]}, "b": {"300 K": [0.0031, 0.031, 0.31, 3.1], "600 K": [0.065, 0.046, 0.27, 2.7], "900 K": [0.72, 0.64, 0.43, 2.2]}, "c": {"300 K": [0.0072, 0.072, 0.7, 5.8], "600 K": [0.099, 0.07, 0.42, 3.8], "900 K": [0.97, 0.86, 0.55, 2.6]}}, "undoped_seebeck_coefficient_microvolt_per_K": {"300 K": -634, "600 K": -376, "900 K": -306}, "undoped_seebeck_coefficient_with_scattering_by_density_of_states_microvolt_per_K": {"300 K": -813, "600 K": -396, "900 K": -257}, "undoped_seebeck_coefficient_by_axis_microvolt_per_K": {"a": {"300 K": -660, "600 K": -381, "900 K": -309}, "b": {"300 K": -672, "600 K": -377, "900 K": -310}, "c": {"300 K": -583, "600 K": -369, "900 K": -299}}, "undoped_conductivity_over_relaxation_time_1e18_per_ohm_m_s": {"300 K": 0.00031, "600 K": 0.1, "900 K": 0.92}, "undoped_conductivity_over_relaxation_time_by_axis_1e18_per_ohm_m_s": {"a": {"300 K": 0.00037, "600 K": 0.12, "900 K": 1.1}, "b": {"300 K": 0.00021, "600 K": 0.076, "900 K": 0.73}, "c": {"300 K": 0.00034, "600 K": 0.11, "900 K": 0.98}}, "undoped_carriers_of_each_sign_per_cm3": {"300 K": 6600000000000000.0, "600 K": 2.6e+18, "900 K": 3e+19}, "fermi_level_below_the_valence_band_top_eV": {"300 K": [-0.15, -0.09, -0.03, 0.04], "600 K": [-0.32, -0.26, -0.14, -0.02], "900 K": [-0.37, -0.36, -0.27, -0.09]}, "conductivity_mass_in_electron_masses": {"300 K": [5.3, 5.3, 5.4, 6.2], "600 K": [7.9, 7.9, 8.0, 8.5], "900 K": [11, 11, 11, 11]}, "seebeck_mass_in_electron_masses": {"300 K": [6.2, 6.2, 6.3, 7.3], "600 K": [7.2, 7.2, 7.2, 7.3], "900 K": [6.7, 6.7, 6.7, 6.6]}, "highest_power_factor_over_relaxation_time_1e10_W_per_m_K2_s": {"300 K": 13, "600 K": 21, "900 K": 19}, "doping_at_that_power_factor_per_cm3": {"300 K": 1e+21, "600 K": 1e+21, "900 K": 1e+21}, "seebeck_coefficient_at_that_power_factor_microvolt_per_K": {"300 K": 168, "600 K": 250, "900 K": 278}, "gap_of_these_bands_eV": 0.48}, "structure": {"cell": {"a": 5.892, "b": 6.158, "c": 8.517}, "sites": [["Cu", "4e", 0, 0.25, 0.6358], ["Pt", "4a", 0, 0, 0], ["Ga", "4c", 0.25, 0.25, 0.25], ["O", "8h", 0, 0.033, 0.239], ["O", "8i", 0.2281, 0.25, 0.0141]], "relaxed_in": "r²SCAN", "starting_structure": "a calculated one from the Alexandria database"}, "ground_state": {"method": "r²SCAN", "program": "dft", "energy_above_hull_meV_per_atom": 76, "magnetic_order": "none"}, "notes_on_the_results": {"notes": ["The undoped crystal's own electrons and holes change the coefficient by 10 μV/K or more up to 10¹⁹ per cm³ at 600 K and up to 10²⁰ at 900 K, and the second set's often at heavier doping and lower temperature too. Those values, of which some even have their sign reversed, hang on the gap, and on giving electrons and holes the same relaxation time. r²SCAN usually makes a gap too narrow. HSE06 gives these bands a gap of 1.43 eV.", "The holes are so heavy that they may hop rather than move in bands, which the calculation assumes.", "The bands have a gap of 0.48 eV, against a gap of 0.49 eV without spin–orbit coupling.", "Within 0.3 eV of their top, the valence bands have maxima at Γ (one valley), at Γ (one valley, 0.08 eV lower), at a point near k = (0.02, 0, 0.26) (2 valleys, 0.18 eV lower), at a point near k = (0.21, 0, 0) (2 valleys, 0.30 eV lower) and further off at other points. Here k is in the reciprocal axes of the conventional cell. Valleys with a barrier of under 15 meV between them count as one.", "The highest power factor is sought among the dopings of 10¹⁷ to 10²¹ per cm³ that give the coefficient the carriers' own sign, and leave the Fermi level within 0.5 eV of the gap. At 300, 600 and 900 K it is still rising at one of those limits."]}, "run_times": {"this_property": ["r²SCAN+SOC single point with band energies, 3 runs (14 atoms, 5×5×5 k-mesh): from 18 s (bands at 4 k-points) to 48 s (bands at 83 k-points) on 16 vCPUs (Intel Xeon), summing to 95 s.", "BoltzTraP2, band interpolation and Boltzmann transport (14 atoms, 14 bands, 101 irreducible k-points): 6 s on 4 vCPUs (AMD EPYC).", "BoltzTraP2, band interpolation and search for valleys (14 atoms, 14 bands, 101 irreducible k-points): 3 s on 4 vCPUs (AMD EPYC).", "Together these used 26 vCPU-minutes."]}}